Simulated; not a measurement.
{"formula": "RbBa2PaO5", "space_group": "Immm", "property": "Bader charges", "method": {"name": "r²SCAN, with Bader's analysis of the density", "program": "our DFT code", "known_error": "In our tests on over 100 crystals, our DFT code's and VASP's mean charges of an element differed by 0.01 e in the median, and by about 0.3 e at most, in perchlorates, where our DFT code's match a calculation with all the electrons."}, "notes": ["A Bader charge is not an oxidation state: in a salt it's usually smaller, and in an alloy it also counts how the atoms share the space.", "Our own script averages the atoms' charges, and gives any maximum of the density on a bond between two like atoms of a non-metal or metalloid to those atoms.", "The values leave out spin–orbit coupling.", "The remaining notes are on the crystal's structure and ground state.", "Few compounds of Pa have been made, so a missing competing phase is likelier than usual.", "Where empty 5f levels set the gap, that in r²SCAN can be far narrower than a hybrid functional's, and we haven't tested it against measurement.", "With spin–orbit coupling a gap in r²SCAN is usually too narrow, so it needn't be nearer the real one than the gap without."], "values": {"mean_charges_e": {"Rb": 0.85, "Ba": 1.53, "Pa": 2.87, "O": -1.36}, "mean_basin_volumes_Å3": {"Rb": 28.3, "Ba": 26.1, "Pa": 15.6, "O": 17.3}}, "structure": {"cell": {"a": 4.432, "b": 6.614, "c": 12.456}, "sites": [["Rb", "2a", 0, 0, 0], ["Ba", "4j", 0.5, 0, 0.2739], ["Pa", "2c", 0.5, 0.5, 0], ["O", "2d", 0.5, 0, 0.5], ["O", "8l", 0, 0.2173, 0.3689]], "relaxed_in": "r²SCAN", "starting_structure": "a calculated one from the Alexandria database"}, "ground_state": {"method": "r²SCAN", "program": "our DFT code", "energy_above_hull_meV_per_atom": 11, "magnetic_order": "none"}, "run_times": {"this_property": ["Our DFT code, r²SCAN single point with Bader charges (9 atoms, 192 k-points): 34 s on 4 vCPUs (Intel Xeon)."]}}